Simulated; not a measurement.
{"formula": "VMoB2", "space_group": "Amm2", "property": "plasma frequency and Fermi velocity", "method": {"name": "r²SCAN", "program": "The DFT code and BoltzTraP2 26.3.1", "known_error": "In our tests on 28 metals, its plasma frequencies missed the measured ones by 13% in the median and were mostly too high, most of all in the magnets Fe and FeSn, at 1.7 and 2.6 times the measured."}, "notes": ["BoltzTraP2 interpolated the bands from 808 irreducible k-points. The sums over the Fermi surface are at 300 K, without spin–orbit coupling. The plasma frequency is Drude's, unscreened. All electrons are taken to have one mean free path λ, which isn't calculated. Correlations that make electrons heavier are left out."], "values": {"plasma_frequency_eV": 5.54, "rms_fermi_velocity_1e5_m_per_s": 5.02, "resistivity_times_mean_free_path_1e-16_ohm_m2": 8.69, "lowest_plasma_frequency_eV": 4.83, "highest_plasma_frequency_eV": 5.98, "resistivity_times_mean_free_path_along_best_axis_1e-16_ohm_m2": 7.68, "resistivity_times_mean_free_path_along_worst_axis_1e-16_ohm_m2": 11.0}, "structure": {"cell": {"a": 3.023, "b": 3.099, "c": 8.242}, "sites": [["V", "2a", 0, 0, 0], ["Mo", "2b", 0.5, 0, 0.2919], ["B", "2a", 0, 0, 0.7013], ["B", "2b", 0.5, 0, 0.5792]], "relaxed_in": "r²SCAN", "starting_structure": "a calculated one, made by putting other elements into a structure from the Materials Project or the Crystallography Open Database and relaxing it with the learned potential PET-OMat"}, "ground_state": {"method": "r²SCAN", "program": "dft", "energy_above_hull_meV_per_atom": 0, "magnetic_order": "none"}, "notes_on_the_results": {"notes": ["The plasma frequency is 5.98 eV along c, 5.75 along a and 4.83 along b, with a root mean square of 5.54. On their own k-mesh, these sums have 0.45 states per eV and atom at the Fermi level.", "The resistivity times λ is 7.68 × 10⁻¹⁶ Ω m² along c, 8.04 along a and 11.0 along b, with a harmonic mean of 8.69."]}, "run_times": {"this_property": ["r²SCAN single point with band energies, 3 runs (4 atoms, 1,200 k-points): from 15 s (bands at 808 k-points) to 17 s (bands at 320 k-points) on 4 vCPUs (AMD EPYC), summing to 49 s.", "BoltzTraP2, band interpolation and Boltzmann transport, 2 runs (4 atoms, 4 bands): 11 s (288 irreducible k-points) and 13 s (808 irreducible k-points) on 4 vCPUs (AMD EPYC).", "Together these used 4.9 vCPU-minutes."]}}